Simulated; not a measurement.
{"formula": "CsAu3Te2", "space_group": "P-3m1", "property": "refractive index and optical absorption", "method": {"name": "r²SCAN with spin–orbit coupling, by independent particles, with the shift that would give HSE06's gap without the coupling, and without excitons, local fields or phonons", "program": "dft", "known_error": "In our tests it missed 15 measured gaps of compounds of Tl, Pb or Bi by 0.4 eV on average, mostly too low, and eight refractive indices were 4% too high."}, "notes": ["Each transition is smeared by 0.1 eV, which limits how well an onset is placed.", "The onsets share the error of HSE06's gap. In our tests on 150 semiconductors to which it gave 1 to 4 eV, HSE06 missed the measured gap by 0.3 eV on average, and was up to about 1 eV too narrow in ionic ones.", "The remaining notes are on the crystal's structure and ground state.", "The gap in r²SCAN+rVV10 is typically 20 to 30% too narrow, by our tests.", "With spin–orbit coupling a gap in r²SCAN+rVV10 is usually too narrow, so it needn't be nearer the real one than the gap without."], "structure": {"cell": {"a": 6.63, "c": 5.242}, "sites": [["Cs", "1a", 0, 0, 0], ["Au", "3f", 0.5, 0, 0.5], ["Te", "2d", "1/3", "2/3", 0.1629]], "relaxed_in": "r²SCAN+rVV10", "starting_structure": "a calculated one from the Alexandria database"}, "values": {"refractive_index_at_long_wavelengths": 2.68, "electronic_permittivity": 7.2, "refractive_index_at_589_nm": 3.03, "refractive_index_at_589_nm_by_polarisation": {"across c": 3.01, "along c": 3.08}, "birefringence_at_long_wavelengths": 0.038, "birefringence_at_589_nm": 0.062, "abbe_number": null, "onset_of_direct_absorption_at_1_per_μm_eV": 2.47, "onset_above_band_gap_eV": 0.2, "onset_of_direct_absorption_at_10_per_μm_eV": 2.78, "direct_absorption_at_589_nm_per_μm": 0, "efficiency_of_an_ideal_solar_cell_0.5_μm_thick_by_direct_absorption_percent": 12.3}, "ground_state": {"method": "r²SCAN+rVV10", "program": "dft", "energy_above_hull_meV_per_atom": 42, "magnetic_order": "none"}, "notes_on_the_results": {"notes": ["Every transition is moved up by 0.40 eV, which without the coupling would make the least direct gap 2.70 eV, as in HSE06. The coupling narrows r²SCAN's least direct gap by 0.31 eV, to 1.99 eV, which the shift makes 2.39 eV. It narrows r²SCAN's band gap by 0.19 eV, and the same change turns the 2.46 eV in HSE06 into 2.27 eV.", "The polarisations' onsets lie close together: their spread, from where one reaches 1 per μm to where all do, is 0.04 eV.", "Up to 9 eV, the mean ε₂, smoothed by 0.1 eV, has a peak of 11 at 3.7 eV.", "The mean index rises by 0.4971 from 656 to 486 nm, for an Abbe number of 4.1, which doesn't count, since the crystal absorbs at or near those wavelengths.", "Sunlight (AM1.5G) offers 9.4 mA/cm² above the band gap of 2.27 eV, of which a film 500 nm thick on a mirror, with no reflection at its front, absorbs 6.8 by direct transitions. With only the radiative loss of a perfect absorber with that gap, a film's efficiency would be 12.3%.", "Without the coupling, by the same functional and shift, absorption would reach 1 per μm at 2.70 eV, which is 0.24 eV above its band gap of 2.46 eV; the index at 589 nm would be 2.97; a film's efficiency would be 7.9%."]}, "run_times": {"this_property": ["r²SCAN single point, 2 runs (6 atoms): 7 s (60 k-points) and 15 s (243 k-points) on 4 vCPUs (Intel Xeon).", "r²SCAN single point with band energies, 4 runs (6 atoms, 60 k-points): from 11 s (bands at 29 k-points) to 12 s (bands at 53 k-points) on 4 vCPUs (Intel Xeon), summing to 45 s.", "HSE06 single point with band energies (6 atoms, 60 k-points, bands at 6 k-points): 24 s on 16 vCPUs (Intel Xeon).", "r²SCAN+SOC single point with band energies (6 atoms, 60 k-points, with a search for the band edges over many further k-points): 9 s on 16 vCPUs (Intel Xeon).", "r²SCAN+SOC single point with independent-particle optics (6 atoms, 150 k-points, 9,600-point k-mesh for the optics, 168 bands): 15 min on 16 vCPUs (Intel Xeon).", "r²SCAN single point with independent-particle optics (6 atoms, 150 k-points, 9,600-point k-mesh for the optics, 84 bands): 89 s on 16 vCPUs (Intel Xeon).", "r²SCAN single point with independent-particle optics (6 atoms, 150 k-points, 84 bands, k·p interpolation between the k-points): 52 s on 4 vCPUs (Intel Xeon).", "Together these used 4.5 vCPU-hours."]}}